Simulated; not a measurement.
{"formula": "K2V2O5", "space_group": "C2/m", "property": "magnetic ground state among collinear orders", "method": {"name": "r²SCAN+U (U = 1 eV on V)", "program": "dft", "known_error": "On oxides and halides with a U in our tests, it told rightly whether a magnet has a net moment or is an antiferromagnet in 158 of 184, missed measured ordered moments by 0.3 μB on average, and gave an order to 10 of 11 that really have none. Its competing phases and elements may have used any of our builds. Put on one zero, their energies agreed within 0.13 meV per atom in nine of ten, but about one magnetic run in fifty ended in another state."}, "notes": ["The moments are spins alone, and a site's is that within a sphere whose radius is about 0.4 of its atom's shortest bond.", "A label such as O2 counts that element's sites, in the structure's order.", "A U can give moments to a compound with one d electron that really has none, as it does the metal SrVO₃, and VO₂, whose ions really pair."], "caution": "Some of these results are doubtful; see the notes after them.", "structure": {"cell": {"a": 10.847, "b": 3.848, "c": 6.537, "beta": 101.34}, "sites": [["K", "4i", 0.4078, 0, 0.6686], ["V", "4i", 0.1497, 0, 0.8978], ["O", "2a", 0, 0, 0], ["O", "4i", 0.1321, 0, 0.6396], ["O", "4i", 0.3228, 0, 0.0335]], "relaxed_in": "r²SCAN+U (U = 1 eV on V)", "starting_structure": "a calculated one from the Alexandria database"}, "values": {"magnetic_order": "antiferromagnetic", "kind_of_order_is_decided_in_this_method": true, "net_moment_μB_per_formula_unit": 0.0, "site_moments_μB": {"V": [0.7, -0.7], "O2": [0.07, -0.07]}, "list_of_orders": [{"order": "the ground state's order (spins opposed in none of the V–V pairs at 3.00 Å, all at 3.76 Å, none at 3.86 Å and all at 5.53 Å)", "energy_meV_per_magnetic_atom": -30}, {"order": "spins opposed in none of the V–V pairs at 3.00 Å, all at 3.76 Å, none at 3.86 Å and none at 5.53 Å", "energy_meV_per_magnetic_atom": -30}, {"order": "spins opposed in all of the V–V pairs at 3.00 Å, all at 3.76 Å, none at 3.86 Å and all at 5.53 Å", "energy_meV_per_magnetic_atom": -14.2}, {"order": "spins opposed in all of the V–V pairs at 3.00 Å, all at 3.76 Å, none at 3.86 Å and none at 5.53 Å", "energy_meV_per_magnetic_atom": -14.1}, {"order": "spins opposed in half of the V–V pairs at 3.00 Å, all at 3.76 Å, all at 3.86 Å and none at 5.53 Å", "energy_meV_per_magnetic_atom": -13.4}, {"order": "parallel spins", "energy_meV_per_magnetic_atom": 0}]}, "ground_state": {"method": "r²SCAN+U", "program": "dft", "energy_above_hull_meV_per_atom": 18}, "notes_on_the_results": {"notes": ["By their coarse meshes of k-points, the list's energies can be several meV off.", "Spins are parallel out to 3.01 Å, and opposed in all of the V–V pairs at 3.75 Å and in none at 3.85 Å. The spins form alternating (1 0 −1) layers, 3.0 Å apart. The pairs that O bridges at over 140° are V–O–V at 3.75 Å (180°), all opposed; and V–O–V at 3.85 Å (152°), all parallel.", "This is the lowest state found from 13 collinear starts. The list's distances and energies, per V, are from rougher runs with fewer k-points, on the structure relaxed from parallel spins. With the two compared states relaxed and with the full k-points, this state lies 32 meV per V below parallel spins. The list leaves out further states, from −13.4 up.", "The electrons with a U may settle in several states, and this is the lowest that a search found in this cell."]}}